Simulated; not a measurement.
{"property": "core-level binding energies and their shifts (XPS)", "surface": "α-cristobalite SiO₂(101) with 4.9 single silanols per nm²", "species": "MoOCl4 (tetrachlorooxomolybdenum), adsorbed whole. Its Mo is bonded to 1 O of the surface. It accepts 1 hydrogen bond.", "structure_from": "r²SCAN+rVV10 in our DFT code relaxed it, after a search with a learned potential. It's the lowest structure found in which the adsorbate stays whole, and its reactions, which may lead lower, weren't searched for. In that functional it lies at -0.94 eV from the clean slab and the free adsorbate.", "series": ["Core levels after adsorption of compounds of Mo on α-cristobalite SiO₂(101) with 4.9 single silanols per nm², changing the ligands", "Core levels after adsorption of MoOCl4 on hydroxylated crystalline oxides, changing the oxide", "Core levels after adsorption of MoOCl4 on hydroxylated SiO₂, changing its form and face", "Core levels after adsorption of MoOCl4 on the metals, nitrides and oxides that meet in selective deposition, changing the surface"], "slab": "The slab was cut from the bulk crystal, with two sheets of tetrahedra. Its lowest layers are held at the bulk's places, and their cut bonds are capped with H. Its top was annealed with the learned potential PET-MAD-S 1.6, and r²SCAN+rVV10 then chose among several forms. Here its cell has 65 O, 32 Si, 16 H, Mo and 4 Cl in all, on 1.63 nm², which makes 0.61 of the added species per nm².", "definition": "A binding energy is the energy that takes one electron out of that atom's core shell, with the other electrons relaxed and the nuclei held, as in the main line of an X-ray photoelectron spectrum (XPS). It counts from the clean face's vacuum level, with the substrate's own lines held where they are on the clean face, as spectra are aligned in practice. A measured spectrum counts from the sample's Fermi level, and so lies several eV lower, so it's the distances between the lines here, the substrate's included, that compare with one. A shift is this line less the other, so that a positive one is a higher binding energy. Its initial-state part is the change in the depth of the shell's Kohn–Sham level without a hole, and its final-state part is the rest, which is negative where the hole is better screened. Satellites, multiplets and vibrations are left out.", "method": "Plane-wave PAW DFT in VASP 6.6.1, in r²SCAN, HSE06 and PBEsol, all on that one structure, with a cutoff of 450 eV, real-space projectors, Gaussian smearing of 0.05 eV, the Γ point, and the Coulomb kernel cut off across the vacuum. The PAW files are O, Si_GW, H, Mo_sv and Cl_GW. Each energy is the difference of two self-consistent total energies, with and without the hole (ΔSCF). The hole is spherical and has no spin, and the rest of the core is frozen. The runs have no spin. The electron leaves the slab. Our own classical correction turns the thin slab, with a hole in every cell, into a thick solid with one hole. It treats the hole as a charge in a layered dielectric (after Komsa and Pasquarello, Phys. Rev. Lett. 110, 095505, 2013), whose permittivity is the slab's own answer to a field in r²SCAN. With a hole the bands' fillings are held, with few or no empty bands, so VASP's warnings of too few bands and of their order are expected. The energy is minimised until a step gains under 3 meV, or for at most 16 steps (twice, if those still gain over 30), in PBEsol from the ground state's orbitals, and then in each other functional from the last one's. That aims at the state which grows out of the ground state, though where the hole pulls an empty level down, electrons can drift into it. Charges are Bader's, from critic2, and count the hole's own. They're only a rough guide to a shift, since a hole makes its atom's basin swell, and the border between two atoms of one element moves easily. So a species' gain of Bader electrons overstates what the hole draws from the slab, most of all where its atom is bonded to the surface. A bond here is a distance within about 0.4 Å of the sum of two covalent radii.", "scale": "", "known_errors": "Our lab check was on OH, water and small molecules on oxides, half of them on TiO₂. r²SCAN missed 14 measured shifts between two lines of one element in one sample by 0.30 eV on average, or 11% of their mean size (HSE06 by 0.31 eV and PBEsol by 0.29 eV), and by 1.1 at most, and had the right sign in 14 of the 14 of 0.2 eV or more. It missed 4 distances between lines of unlike elements by 0.34 eV on average, or 0.16% (HSE06 by 0.26 eV and PBEsol by 0.53 eV), and by 0.5 at most. That met our own marks. It had no case like this one, with such a species on this sort of substrate, so these values' errors may be larger. A transition metal's own line in a compound is less sure: r²SCAN missed 6 measured shifts of Ti, Cr, Fe and Co between gases by 0.45 eV on average, or 18% (HSE06 by 0.30 eV). The scale of Mo is set in a metallic crystal, and carries over to other materials less well. On such scales r²SCAN's binding energies of gases were off from measurements by -0.1 to +0.1 eV for Sn, -1.2 to -0.3 eV for Ti, -1.1 to -0.3 eV for Cr, +0.3 to +0.4 eV for Fe and +0.2 to +0.9 eV for Co (at most 0.3%), and no other element was tested. A distance between such a line and another element's has that error too, and shifts between like compounds should be surer. On the molecules by which we chose the PAW files, r²SCAN's shifts differed on average from those of all-electron PySCF, whose whole core relaxes, by 0.17 eV for Mo (3%; 4 molecules; 0.04 eV in the final-state part alone), 0.09 eV for Cl (3%; 7 molecules; 0.03 eV in the final-state part alone), 0.03 eV for O (2%; 8 molecules; 0.05 eV in the final-state part alone) and 0.18 eV for Si (7%; 6 molecules; 0.11 eV in the final-state part alone). In tests on a few insulators and semiconductors, a line moved by 0.03 eV on average and 0.16 at most with the holes twice as far apart, at the same coverage (21 holes, in PBEsol); by 0.03 eV on average and 0.10 at most with a thicker slab (9 holes, in PBEsol); by 0.01 eV on average and 0.08 at most with a finer k-mesh (15 holes, in PBEsol); by 0.03 eV on average and 0.13 at most with a cutoff of 600 eV and exact projectors (9 holes, in r²SCAN). Between our thin slabs of one compound, the distance of the substrate's own lines from each other varies by up to about 0.4 eV (0.7 in SrTiO₃). No shift of a surface species from a free molecule was checked against measurements, and such a one also has the error of the face's vacuum level. The lines are for this coverage, and include the field of the species in the other cells. In three PBEsol tests outside metals, a quarter of the coverage moved a line by 0.14 to 0.37 eV, or 14 to 27% of the species' change to the vacuum level. A line also depends on its structure: bonds 0.02 Å shorter moved one molecule's Hf 4f by 0.22 eV.", "substrate": {"about": "Its own lines are of a hole on one atom near the clean slab's middle, which is only 4 Å under its outermost atoms, moved by their initial-state shifts to the mean of that element's atoms there.", "binding_energy_eV": {"Si 2p3/2": {"r²SCAN": 108.64, "HSE06": 108.69, "PBEsol": 108.4}, "O 1s": {"r²SCAN": 537.97, "HSE06": 537.95, "PBEsol": 537.94}}, "electronic_permittivity_in_the_slab's_middle_in_r²SCAN": 2.2, "change_of_the_vacuum_level_from_the_clean_face's_in_r²SCAN_eV": 0.25}, "lines": [{"line": "Mo 3d5/2", "atom": "Mo1", "which_is": "Mo in MoOCl4, bonded to O and 4 Cl, and to O of the surface", "atoms_like_it_with_itself": 1, "bond_lengths_ang": {"O": [1.65], "Cl": [2.29, 2.3, 2.3, 2.34], "surface O": [2.47]}, "height_over_the_clean_face's_outermost_heavy_atom_ang": 2.0, "rerun": "So r²SCAN and HSE06 were run again from r²SCAN's own ground state, which stops sooner, with less of that transfer, and those are the values here. Where a transfer is real, the first value may be the better one. PBEsol's correction for the images takes the new dipole too. At first r²SCAN gave 238.96 eV.", "doubt": "Its energy was slow to settle, probably as electrons drifted into a level that the hole pulls down. So every functional's value may include some or all of that transfer, and a measured line may be split, or lie higher. The functionals differ by over 1 eV, which is far more than usual.", "binding_energy_eV": {"r²SCAN": 239.14, "HSE06": 239.88, "PBEsol": 238.52}, "shifts": [{"from": "free MoOCl4's Mo bonded to O and 4 Cl", "eV": {"r²SCAN": -0.94, "HSE06": -0.9, "PBEsol": -1.01}, "initial-state_part_in_r²SCAN_eV": -0.2, "final-state_part_in_r²SCAN_eV": -0.74}], "in_r²SCAN": {"bader_charge_without_and_with_the_hole_e": [2.41, 2.05], "species'_gain_of_bader_electrons_with_the_hole": 0.14, "correction_for_the_hole's_images_already_included_eV": 2.24}}, {"line": "Cl 2p3/2", "atom": "Cl2", "which_is": "Cl in MoOCl4, bonded to Mo", "atoms_like_it_with_itself": 4, "bond_lengths_ang": {"Mo": [2.3]}, "height_over_the_clean_face's_outermost_heavy_atom_ang": 1.3, "binding_energy_eV": {"r²SCAN": 204.74, "HSE06": 204.78, "PBEsol": 204.72}, "shifts": [{"from": "free MoOCl4's Cl bonded to Mo", "eV": {"r²SCAN": -1.05, "HSE06": -1.06, "PBEsol": -1.09}, "initial-state_part_in_r²SCAN_eV": -0.35, "final-state_part_in_r²SCAN_eV": -0.7}], "in_r²SCAN": {"bader_charge_without_and_with_the_hole_e": [-0.44, 0.1], "species'_gain_of_bader_electrons_with_the_hole": 0.08, "range_of_the_like_atoms'_initial-state_shifts_from_this_one_eV": [-0.06, 0.09], "correction_for_the_hole's_images_already_included_eV": 2.21}}, {"line": "O 1s", "atom": "O3", "which_is": "O in MoOCl4, bonded to Mo", "atoms_like_it_with_itself": 1, "bond_lengths_ang": {"Mo": [1.65]}, "height_over_the_clean_face's_outermost_heavy_atom_ang": 3.6, "binding_energy_eV": {"r²SCAN": 537.98, "HSE06": 538.13, "PBEsol": 537.92}, "shifts": [{"from": "the substrate's own line", "eV": {"r²SCAN": 0.01, "HSE06": 0.18, "PBEsol": -0.02}, "initial-state_part_in_r²SCAN_eV": 1.84, "final-state_part_in_r²SCAN_eV": -1.83}, {"from": "free MoOCl4's O bonded to Mo", "eV": {"r²SCAN": -1.13, "HSE06": -1.09, "PBEsol": -1.19}, "initial-state_part_in_r²SCAN_eV": -0.35, "final-state_part_in_r²SCAN_eV": -0.78}], "in_r²SCAN": {"bader_charge_without_and_with_the_hole_e": [-0.65, -0.45], "species'_gain_of_bader_electrons_with_the_hole": 0.11, "correction_for_the_hole's_images_already_included_eV": 2.24}}, {"line": "O 1s", "atom": "O4", "which_is": "surface O bonded to H and Si, and to Mo of the species", "atoms_like_it_with_itself": 1, "bond_lengths_ang": {"H": [0.98], "Si": [1.66], "species Mo": [2.47]}, "hydrogen_bonds": ["donated to O, 2.07 Å from the H"], "height_over_the_clean_face's_outermost_heavy_atom_ang": -0.3, "binding_energy_eV": {"r²SCAN": 538.71, "HSE06": 538.73, "PBEsol": 538.6}, "shifts": [{"from": "the substrate's own line", "eV": {"r²SCAN": 0.74, "HSE06": 0.78, "PBEsol": 0.66}, "initial-state_part_in_r²SCAN_eV": 0.73, "final-state_part_in_r²SCAN_eV": 0.01}], "in_r²SCAN": {"bader_charge_without_and_with_the_hole_e": [-1.5, null], "correction_for_the_hole's_images_already_included_eV": 2.07}}], "agreement_of_the_functionals": {"shifts_whose_sign_they_agree_on": 4, "shifts_whose_sign_they_disagree_on": 0, "other_shifts_within_0.1_eV_of_zero_in_one_or_more": 1, "their_mean_span": "0.11 eV, or 15% of the shifts' mean size"}, "clean_face's_top_atoms'_binding_energies_in_r²SCAN_eV": ["O bonded to H and Si, 0.3 Å deep: 538.52", "O bonded to 2 Si, 1.3 Å deep: 538.13", "O bonded to 2 Si, 1.9 Å deep: 538.04", "O bonded to 2 Si, 2.9 Å deep: 537.98"], "structure": {"about": "In Å, with z along the outward normal. The atoms with lines are numbered, and the rest of the species and the slab's nearest atoms follow.", "cell_ang": [[12.857, 0.0, 0.0], [-2.052, 12.692, 0.0], [0.0, 0.0, 22.0]], "atoms": ["Mo1 0.00 0.00 0.00", "Cl2 -1.75 1.32 -0.70", "O3 -0.44 -0.24 1.57", "O4 0.77 0.46 -2.30", "Cl -1.04 -1.79 -0.99", "Cl 1.98 -1.17 -0.02", "Cl 1.25 1.96 0.27", "H 1.72 0.64 -2.16", "Si 0.43 -0.10 -3.82", "H 0.68 3.54 -1.51", "O 1.24 -1.47 -4.01", "O 0.95 1.01 -4.87", "O -1.12 -0.42 -4.01", "H -2.21 3.71 -1.98", "O 3.78 0.85 -2.07", "H 4.16 0.00 -1.84", "O -3.09 3.82 -2.38", "O 2.91 2.47 -3.82", "O 0.09 -3.83 -3.38", "O 0.09 4.13 -1.99", "O -2.47 1.75 -3.97", "Si 1.72 2.44 -4.91"]}, "run_times": ["the ground state of a slab in VASP, in PBEsol and then r²SCAN and then HSE06, with its answer to a field (118 atoms): 1,385 s on 16 vCPUs (Intel Xeon).", "a core hole of a slab in VASP, in PBEsol and then r²SCAN and then HSE06, 4 runs (118 atoms): 953 to 1,488 s each on 16 vCPUs (AMD EPYC).", "a core hole of a slab in VASP, in r²SCAN and then HSE06 (118 atoms): 1,036 s on 16 vCPUs (AMD EPYC)."]}